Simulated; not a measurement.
{"formula": "Y(SeO3)F", "space_group": "P2_1/m", "property": "surface energy and band edges", "of": {"face": "(0 0 1)", "termination": "YF, with 2 O at 0.29 Å beneath it as cut"}, "method": {"name": "r²SCAN on a slab, with HSE06 for the band edges that are marked so", "program": "dft", "known_error": "In our tests on ten faces, ionisation energies were on average 0.4 eV off in HSE06 and 0.8 in r²SCAN, and up to 1.1 and 1.7 too low (MgO), and seven faces' affinities 0.3 and 0.4 eV off on average, and up to 0.9 and 1.2; the surface energy is untested."}, "notes": ["The band edges are the crystal's own, and leave out the face's states in the gap.", "The cut breaks 13.0 Y–O (2.40 Å) bonds per nm², for the two new faces together.", "The slab is bare and stoichiometric. A learned potential (PET-OMat) chose its cut and starting positions, from which r²SCAN relaxed it, with its middle held. A reconstruction may have been missed.", "The remaining notes are on the crystal's structure and ground state.", "A real form can lie above another if it is made at high pressure or temperature. DFT can also misrank two forms, as r²SCAN puts rutile above anatase, and hcp Co above bcc.", "The gap in r²SCAN is typically 20 to 30% too narrow, by our tests."], "caution": "The crystal's structure or ground state is in some doubt; see the notes after the results.", "structure": {"cell": {"a": 4.387, "b": 7.013, "c": 6.562, "beta": 95.62}, "sites": [["Y", "2e", 0.0397, 0.25, 0.1326], ["Se", "2e", 0.8175, 0.25, 0.6486], ["O", "2e", 0.0777, 0.25, 0.4796], ["O", "4f", 0.0564, 0.574, 0.1806], ["F", "2e", 0.5392, 0.25, 0.1412]], "relaxed_in": "r²SCAN", "starting_structure": "a calculated one from the Materials Project", "slab": {"atoms": 36, "thickness_A": 19.6, "surface_cell": {"a": 4.39, "b": 7.01, "gamma": 90.0}}}, "values": {"surface_energy_J_per_m2": 0.77, "ionisation_energy_eV": 6.0, "electron_affinity_eV": 1.54, "ionisation_energy_hse06_eV": 6.62, "electron_affinity_hse06_eV": 1.12, "gap_at_face_eV": 3.89, "filled_surface_states_above_valence_top_eV": 0.57, "tensile_surface_stress_averaged_over_directions_N_per_m": 0.9, "outer_atoms_move_out_from_slab_middle_A": {"F": 0.31, "Y": -0.17}}, "ground_state": {"method": "r²SCAN", "program": "dft", "energy_above_hull_meV_per_atom": 11, "magnetic_order": "none"}, "notes_on_the_results": {"notes": ["Another cut of this face gives 0.68 J/m².", "The remaining notes are on the crystal's structure and ground state.", "Another structure of this formula, one from the Materials Project in space group P2_1/c, lies 7 meV per atom below the crystal."]}, "run_times": {"this_property": ["The learned potential PET-OMat, first guess at the structure, which DFT may not use (12 atoms): 9 s on 4 vCPUs (AMD EPYC).", "The learned potential PET-OMat, screening and relaxations of candidate slabs, 3 runs (at most 128 atoms): from 67 s (1 face) to 8.4 min (12 faces) on 16 vCPUs (AMD EPYC), summing to 12 min.", "r²SCAN relaxation in a fixed cell, 9 runs (cell with vacuum): from 10 s (24 atoms, 12 k-points, 5 steps) to 37 s (60 atoms, 9 k-points, 8 steps) on 16 vCPUs (AMD EPYC), summing to 3.2 min.", "r²SCAN single point, 7 runs (cell with vacuum): from 9 s (36 atoms, 15 k-points) to 24 s (60 atoms, 12 k-points) on 16 vCPUs (AMD EPYC), summing to 1.8 min.", "r²SCAN single point, 9 runs: from 7 s (12 atoms, 60 k-points) to 29 s (36 atoms, 4 k-points, cell with vacuum) on 4 vCPUs (AMD EPYC), summing to 2.5 min.", "r²SCAN single point with band energies, 4 runs (cell with vacuum): from 26 s to 83 s (both of those: 36 atoms, 15 k-points, bands at 26 k-points) on 16 vCPUs, summing to 3.0 min.", "r²SCAN single point with band energies, 2 runs (12 atoms, bands at 1 k-point): 10 s (24 k-points) and 11 s (45 k-points) on 4 vCPUs (AMD EPYC).", "HSE06 single point with band energies (12 atoms, 24 k-points, bands at 3 k-points): 12 s on 16 vCPUs (AMD EPYC).", "HSE06 single point, 4 runs (cell with vacuum): from 1.9 min (24 atoms, 6 k-points) to 7.7 min (36 atoms, 4 k-points) on 16 vCPUs (AMD EPYC), summing to 19 min.", "Together these used 11 vCPU-hours.", "These runs were for 5 cuts of its faces together."]}}